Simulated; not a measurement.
{"formula": "Zr2TiNi2Pd2As4", "space_group": "Pm", "property": "band gap", "method": {"name": "HSE06, without phonons or spin–orbit coupling", "program": "dft", "known_error": "In our tests HSE06 closed several narrow gaps, of up to 0.3 eV, and an optical one of 0.75 eV. A zero can also be false where the real crystal has a lower symmetry."}, "structure": {"cell": {"a": 6.446, "b": 3.815, "c": 7.446, "beta": 90.7}, "sites": [["Zr", "1a", 0, 0, 0], ["Zr", "1b", 0.0748, 0.5, 0.3774], ["Ti", "1a", 0.5127, 0, 0.8708], ["Ni", "1a", 0.9057, 0, 0.6278], ["Ni", "1b", 0.697, 0.5, 0.1229], ["Pd", "1a", 0.4059, 0, 0.2551], ["Pd", "1b", 0.1669, 0.5, 0.7463], ["As", "1a", 0.3189, 0, 0.5749], ["As", "1a", 0.7849, 0, 0.3178], ["As", "1b", 0.3116, 0.5, 0.0574], ["As", "1b", 0.7684, 0.5, 0.7935]], "relaxed_in": "r²SCAN", "starting_structure": "a calculated one from the Open Quantum Materials Database"}, "values": {"band_gap_eV": 0.0}, "ground_state": {"method": "r²SCAN", "program": "dft", "energy_above_hull_meV_per_atom": 50, "band_gap_eV": 0.0, "magnetic_order": "none"}, "notes_on_the_results": {"notes": ["The valence and conduction bands overlap, by at least 0.36 eV."]}, "run_times": {"this_property": ["HSE06 single point with band energies (11 atoms, 105 k-points, bands at 16 k-points): 1.8 min on 16 vCPUs (Intel Xeon)."]}}